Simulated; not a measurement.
{"what": "The least recoil energy that knocks Al off a surface, as in sputtering and in the ion step of plasma atomic layer etching", "surface": "bare Al(111), then modified (added O: 6 in the cell, or 7.3 per nm²)", "kick": "It's given to the Al atom, along the outward normal.", "series": "Other records change the material, its ending, the modifier, its coverage, the kicked atoms or the angle.", "method": "Born–Oppenheimer molecular dynamics in plane-wave PAW DFT, with r²SCAN in VASP, a cutoff of 400 eV and no dipole correction. It has a shifted 2×2 mesh, Gaussian smearing of 0.2 eV, whose free energy it follows, and the PAW files Al and O.", "search": "The kicked atoms are given one common velocity, and the rest start still, at 0 K. Velocity Verlet moves them on VASP's forces, with no thermostat and a time step that keeps each move under about 0.1 Å. As bonds stretch, the electrons are solved again from spin-polarised starts, and a lower state is taken. A trial near the threshold then goes back to about where that state became the lower. The energy that it still gains is added to the outward motion of the kicked atoms and their ligands. A trial ends once the leading atom has turned back, or has come clear, with whatever it carries, by 2.5 Å more than the covalent radii's sum and at least 4 Å, or by 0.8 Å less once it's over the whole slab and pulled by under 0.2 eV/Å. One that does neither in 1.6 ps or 700 steps, or that nears the slab's next image, counts as not leaving. One that is clear counts as leaving if it has energy to spare. That is its kinetic energy along the normal, less the binding that remains and the numerical drift of the total energy, of which a hot molecule, or one with atoms that weren't kicked, is charged only its rise's share. The binding comes from the slab and the fragment calculated apart, each neutral and as it stands. Kicks are tried until one that takes it off and one that doesn't lie within 6%. That assumes that a stronger kick never does less, which can fail where the atom runs into others or can take them with it. Where that seemed likely, a weaker kick was tried too.", "limits": "This is one site and one direction, and counts only the first flight. What leaves is taken to be neutral, and the electrons stay in their lowest state that was found. Their total spin is free to change, which a real flight may be too quick for, and would then cost more. There are no vibrations, which would spread the threshold, and no spin–orbit coupling, which would lower it for a heavy open-shell atom. It isn't the ion energy at which sputtering begins, since an ion passes on only part of its energy, and that has to be turned outwards.", "check_against_measurements": "Three thresholds in r²SCAN were checked against electron-beam damage. A threshold's largest part is the energy to free an atom, which was checked by 24 elements' cohesive energies, without zero-point or spin–orbit terms. In r²SCAN those are a mean of 0.36 eV (6%) off, and the differences between elements 0.51 eV (25%), of which 94% have the right sign. The three thresholds meet the marks that were set beforehand, but those differences miss theirs, of 20%, so a comparison between elemental solids is rough. Al's own cohesive energy is 3.61 eV, 6.5% over the measured one (Kittel, 2005). Its bonds to other elements weren't checked.", "slab": "Al₆₀O₆, over 83 Å². The slab was cut from the bulk crystal, with 5 atomic layers. The lowest 2 are held at the bulk's places. The modified layer is the lowest, in r²SCAN+rVV10 in our DFT code, of those that learned potentials proposed after 9,975 trial structures. A plasma leaves a layer that is less ordered, and often thicker. Its lattice is r²SCAN+rVV10's, from our DFT code. Its free atoms were relaxed in r²SCAN in VASP, to a largest force of 0.03 eV/Å.", "threshold_in_r²SCAN": {"eV": 6.89, "between_eV": [6.709, 7.078], "found": "as the middle of those two kicks, to within 2.7%", "the_Al_leaves_just_above_it_as": "Al", "ratio_to_the_frozen_removal_energy": 1.09}, "the_kicked_atoms": {"about": "In r²SCAN, before the kick. Bonds are judged by distance, up to 1.25 times the covalent radii's sum, but none is counted between a compound's cations, and only one for an H on a non-metal. Bader's charges scatter by about 0.1 e between like atoms.", "kicked_mass_Da": 27.0, "depth_of_the_Al_under_the_highest_atom_Å": 0.7, "bonds_to_the_rest_Å": {"Al–Al": [2.7, 2.76, 2.77, 2.84, 2.89, 2.93, 2.95, 3.02], "Al–O": [1.82, 1.82]}, "Bader_charges_e": {"the_kicked_Al": 1.4, "mean_of_the_atoms_that_hold_it": {"Al": 0.51, "O": -1.73}}}, "frozen_removal_energy": {"about": "The energy to take the kicked atoms far away with every atom frozen, theirs and the slab's, as single points on the r²SCAN structure. The slab and the free atoms are each neutral, and each the lowest that a few starting spins led to. The other methods start from r²SCAN's electronic states, and only rVV10 has long-range dispersion. Nothing relaxes, so it's more than a desorption energy.", "eV": {"r²SCAN": 6.33, "r²SCAN+rVV10": 6.53, "PBEsol": 6.33, "RPBE": 5.27}, "the_methods": "agree that it costs energy", "spread_eV": 1.26, "spread_%_of_r²SCAN's": 19.9, "moments_in_r²SCAN_μB": {"free Al": 1, "the slab that is left": 0.0}}, "trials_in_r²SCAN": [{"kick_eV": 6.709, "outcome": "the Al turned back", "after_fs": 242, "steps_calculated": 113, "highest_rise_Å": 5.12, "gained_by_changes_of_spin_state_eV": 0.03, "drift_of_the_total_energy_%_of_the_kick": -0.5}, {"kick_eV": 7.078, "outcome": "Al leaves", "after_fs": 138, "steps_calculated": 73, "highest_rise_Å": 5.25, "kinetic_energy_along_the_normal_eV": 0.42, "binding_that_remains_eV": 0.31, "spare_eV": 0.15, "gained_by_changes_of_spin_state_eV": 0.04, "drift_of_the_total_energy_%_of_the_kick": -0.6}, {"kick_eV": 9.159, "outcome": "Al leaves", "after_fs": 88, "steps_calculated": 60, "highest_rise_Å": 5.27, "kinetic_energy_along_the_normal_eV": 2.83, "binding_that_remains_eV": 0.35, "spare_eV": 2.48, "gained_by_changes_of_spin_state_eV": 0.03, "drift_of_the_total_energy_%_of_the_kick": -0.1}], "the_slowest_flight_that_left": {"about": "In r²SCAN, after the kick of 7.078 eV. The rise, the kinetic energy and the pull are along the normal, for the centre of mass of the kicked atoms with any ligands that hung on them, less any that have broken away. Their moment is that within the PAW spheres, which hold only part of it.", "columns": ["fs", "rise_Å", "kinetic_energy_eV", "the_cell's_potential_energy_eV", "pull_back_eV_per_Å", "moment_μB"], "rows": [[7.66, 0.54, 6.65, 0.38, 0.95, 0.0], [15.56, 1.07, 6.26, 0.6, 0.82, 0.0], [22.34, 1.52, 5.7, 1.2, 1.74, 0.0], [31.13, 2.05, 4.6, 2.25, 2.24, 0.0], [41.13, 2.59, 3.41, 3.12, 2.14, 0.0], [50.77, 3.03, 2.52, 3.85, 1.82, 0.0], [64.46, 3.55, 1.67, 4.68, 1.47, 0.0], [81.3, 4.07, 0.98, 5.35, 1.19, 0.0], [102.3, 4.56, 0.64, 5.44, 0.44, 0.09], [126.3, 5.04, 0.47, 5.71, 0.31, 0.1]], "hardest_pull_eV_per_Å": 2.25, "at_a_rise_of_Å": 2.23, "as_Al_comes_clear": {"angle_from_the_normal_deg": 28, "kinetic_energy_of_its_sideways_motion_eV": 0.12, "kinetic_energy_of_the_slab_eV": 0.63, "largest_move_of_an_atom_of_the_slab_Å": 1.03}}, "least_energy_of_a_particle_that_could_give_the_kick": {"about": "By the kinematics of one elastic head-on collision, from the r²SCAN threshold. They hold only for one direct hit from behind the atom, as by an electron that has crossed a thin foil, and aren't thresholds for a plasma's ions.", "an_ion_eV": {"He": 15.3, "Ne": 7.04, "Ar": 7.16, "Kr": 9.35, "Xe": 12.2}, "an_electron_keV": 78.7}, "tests_of_the_method": {"The frozen removal energy in r²SCAN on a shifted 4×4 mesh": {"eV": 6.34, "difference_eV": 0.02, "difference_%": 0.3}}, "structure": {"about": "In Å, with atoms counted from 0.", "cell": [[9.77, 0.0, 0.0], [-4.885, 8.461, 0.0], [0.0, 0.0, 24.1]], "symbols": ["Al", "Al", "Al", "Al", "Al", "Al", "Al", "Al", "Al", "Al", "Al", "Al", "Al", "Al", "Al", "Al", "Al", "Al", "Al", "Al", "Al", "Al", "Al", "Al", "Al", "Al", "Al", "Al", "Al", "Al", "Al", "Al", "Al", "Al", "Al", "Al", "Al", "Al", "Al", "Al", "Al", "Al", "Al", "Al", "Al", "Al", "Al", "Al", "Al", "Al", "Al", "Al", "Al", "Al", "Al", "Al", "Al", "Al", "Al", "Al", "O", "O", "O", "O", "O", "O"], "positions": [[-1.628, 2.82, 2.0], [-1.628, 5.64, 2.0], [-4.071, 7.051, 2.0], [0.814, 1.41, 2.0], [0.814, 4.23, 2.0], [3.256, 0.0, 2.0], [3.256, 2.82, 2.0], [3.256, 5.64, 2.0], [0.814, 7.051, 2.0], [5.699, 1.41, 2.0], [5.699, 4.23, 2.0], [8.141, 0.0, 2.0], [-0.814, 1.41, 4.303], [-0.814, 4.23, 4.303], [-3.256, 5.64, 4.303], [1.628, 0.0, 4.303], [1.628, 2.82, 4.303], [-0.814, 7.051, 4.303], [4.071, 1.41, 4.303], [4.071, 4.23, 4.303], [1.628, 5.64, 4.303], [6.513, 0.0, 4.303], [6.513, 2.82, 4.303], [4.071, 7.051, 4.303], [-0.016, -0.006, 6.673], [-0.019, 2.801, 6.689], [-2.454, 4.21, 6.679], [-2.448, 7.048, 6.669], [2.436, 1.396, 6.681], [-0.011, 5.636, 6.65], [4.868, -0.004, 6.686], [4.881, 2.8, 6.67], [2.433, 4.213, 6.652], [2.435, 7.045, 6.672], [7.317, 1.4, 6.689], [4.885, 5.622, 6.666], [-4.059, 7.051, 8.988], [0.787, 1.397, 9.054], [-1.658, 2.798, 9.09], [-1.614, 5.616, 9.012], [3.219, 0.002, 9.032], [0.779, 4.23, 9.035], [0.8, 7.03, 8.987], [5.659, 1.402, 9.059], [3.217, 2.828, 9.026], [3.243, 5.635, 8.98], [8.131, -0.025, 9.052], [5.695, 4.21, 9.04], [-3.199, 5.646, 11.277], [1.707, -0.127, 11.492], [-0.816, 1.368, 11.539], [-0.729, 4.372, 11.51], [-0.732, 7.073, 11.317], [1.642, 2.919, 11.425], [1.705, 5.697, 11.383], [6.49, -0.075, 11.326], [4.058, 1.346, 11.424], [4.042, 4.28, 11.324], [4.119, 6.944, 11.351], [6.489, 2.815, 11.55], [2.397, 1.428, 12.143], [-2.484, 1.338, 12.195], [0.019, -0.077, 12.173], [4.813, 2.835, 12.172], [-0.011, 2.837, 12.167], [7.35, 4.253, 12.179]], "held_atoms": [0, 1, 2, 3, 4, 5, 6, 7, 8, 9, 10, 11, 12, 13, 14, 15, 16, 17, 18, 19, 20, 21, 22, 23], "kicked_atoms": [49], "direction_of_the_kick": [0, 0, 1], "moves_of_over_0.2_Å_by_the_end_of_the_trial_at_7.078_eV": {"Al 44": [-0.08, -0.05, 0.2], "Al 46": [0.15, -0.01, 0.25], "Al 48": [0.22, 0.07, 0.05], "Al 49": [-0.36, 0.46, 5.25], "Al 50": [-0.1, -0.22, 0.91], "Al 53": [-0.02, 0.03, 0.32], "Al 56": [-0.07, -0.05, 0.67], "Al 58": [0.28, -0.17, 0.48], "O 60": [0.11, 0.37, 0.59], "O 61": [-0.18, 0.02, 0.11], "O 62": [-0.53, -0.32, 0.83], "O 64": [-0.05, -0.11, 0.24]}}, "run_times": ["r²SCAN relaxation in VASP (66 atoms): 1,948 s on 32 vCPUs (Intel Xeon).", "single point in VASP (r²SCAN), 6 runs (65 to 66 atoms): 83 to 638 s each on 32 vCPUs (AMD EPYC, Intel Xeon).", "single points of a free atom or molecule in VASP, in several spin states (r²SCAN) (1 atoms): 30 s on 16 vCPUs (AMD EPYC).", "a leg of a r²SCAN trajectory in VASP, 5 runs (66 atoms): 948 to 8,055 s each on 32 vCPUs (AMD EPYC, Intel Xeon).", "single points in VASP (r²SCAN, r²SCAN+rVV10, PBEsol, RPBE), 2 runs (65 to 66 atoms): 164 to 220 s each on 32 vCPUs (AMD EPYC, Intel Xeon).", "single points of a free atom or molecule in VASP, in several spin states (r²SCAN, r²SCAN+rVV10, PBEsol, RPBE) (1 atoms): 40 s on 16 vCPUs (AMD EPYC).", "r²SCAN single point in VASP, with Bader's charges by critic2 (66 atoms): 134 s on 32 vCPUs (Intel Xeon)."]}